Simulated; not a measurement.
{"formula": "RhSn2", "space_group": "I4/mcm", "property": "the formation energy and the cohesive energy", "method": {"name": "the RPA on formation and cohesion, starting from the crystal as relaxed in r²SCAN", "program": "VASP 6.6.1", "as_run": ["VASP calculated the energy by the RPA, with exact exchange, on r²SCAN's orbitals, for the structure that r²SCAN relaxed, and moved no atom."], "by_quantity": ["formation energy: RPA; from white Sn", "cohesive energy: RPA"], "in_general": "Exact exchange plus correlation in the random-phase approximation (RPA), on r²SCAN's orbitals, for the relaxed crystal, its elements and most free atoms, without vibrations. It takes metals and magnets. In our tests it missed 41 measured formation enthalpies by 0.05 eV per atom on average, and r²SCAN by 0.07. Twelve light insulators' cohesive energies were 0.1 to 0.4 eV per atom below the measurements in Goldzak et al. (2022). VASP gives the exchange and correlation energies. In a second check, our DFT code repeats them for the crystal and most elements, but no free atom. Our own scripts combine and extrapolate runs with several cutoffs, k-meshes, boxes and frozen cores.", "caveats": ["The error is judged from the changes with the k-mesh and from tests against a second program. The cohesive energy's error also has an allowance for the free atoms, which is largest, and partly a guess, for an open d shell. Both errors leave out the RPA's own error.", "The RPA's orbitals, r²SCAN's and not PBEsol's, were chosen here partly because they matched measured energies and volumes slightly better, in tests that may have included this crystal."]}, "notes": ["VASP calculated the energy by the RPA, with exact exchange, on r²SCAN's orbitals, for the structure that r²SCAN relaxed, and moved no atom.", "The exact exchange has a correction for the frozen outer core of Sn, from separate runs with and without those shells in the valence.", "The error is judged from the changes with the k-mesh and from tests against a second program. The cohesive energy's error also has an allowance for the free atoms, which is largest, and partly a guess, for an open d shell. Both errors leave out the RPA's own error. Between two forms of one formula the elements cancel, which usually leaves an error of 0.01 to 0.025 eV per atom. The calculations went as far as 64 k-points for RhSn₂, with reduced cutoffs on the finest mesh."], "values": {"formation_energy_by_the_RPA_in_eV_per_atom": "-0.49 (from white Sn)", "cohesive_energy_by_the_RPA_in_eV_per_atom": 4.56}, "structure": {"cell": {"a": 6.435, "c": 5.71}, "sites": [["Rh", "4a", 0, 0, 0.25], ["Sn", "8h", 0.1623, 0.6623, 0]], "relaxed_in": "r²SCAN", "starting_structure": "a measured one from the Crystallography Open Database"}, "notes_on_the_results": {"notes": ["Formation energy by the RPA: −0.49 ± 0.04 eV per atom, from fcc Rh (space group Fm-3m) and white Sn (space group I4_1/amd), whose energies were found beforehand. Solid Rh and Sn are as r²SCAN+rVV10 relaxed them.", "r²SCAN itself gives a formation energy of −0.356 eV per atom, from grey Sn (space group Fd-3m). From the RPA's forms of the elements it would give about −0.44.", "Cohesive energy by the RPA: 4.56 ± 0.11 eV per atom, from free atoms, without zero-point motion. For comparison, it gives 5.7 ± 0.3 for fcc Rh and 3.28 for white Sn, in eV per atom.", "r²SCAN itself gives a cohesive energy of 4.34 eV per atom. On the same structure as the RPA, exact exchange alone gives 0.7 eV per atom. All of these leave out spin–orbit coupling, which lowers a free atom of Sn, whose shell is open. That alone would make a measured cohesive energy lower, by up to about 0.26 eV per atom."], "on_the_method": {"uncertainty_of_the_calculation": {"formation energy": "0.04 eV per atom", "cohesive energy": "0.11 eV per atom"}}}, "run_times": {"this_calculation": ["Choice of k-meshes: 1 s on 4 vCPUs (AMD EPYC).", "VASP, r²SCAN ground state (6 atoms, 12×12×12 k-mesh): 4.5 min on 16 vCPUs (AMD EPYC).", "VASP, RPA@r²SCAN total energy with its ground state (6 atoms, 16 k-points, 460 eV cutoff, all bands, 307 eV response cutoff): 57 min on 32 vCPUs (AMD EPYC).", "VASP, EXX@r²SCAN energy with its ground state, 2 runs (6 atoms, 16 k-points): 73 s to 1.7 min each on 16 vCPUs.", "VASP, RPA@r²SCAN total energy at reduced cutoffs with its ground state, 2 runs (6 atoms, 380 eV cutoff, bands to 191 eV, 131 eV response cutoff): 4.3 min (16 k-points) and 21 min (32 k-points) on 16 vCPUs.", "VASP, RPA@r²SCAN total energy at reduced cutoffs with its ground state (6 atoms, 4×4×4 k-mesh, 380 eV cutoff, bands to 191 eV, 131 eV response cutoff): 19 min on 32 vCPUs (AMD EPYC).", "Together these used 49 vCPU-hours."]}}